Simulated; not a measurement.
{"formula": "Ba2Au2In3", "space_group": "C2/m", "property": "plasma frequency and Fermi velocity", "method": {"name": "r²SCAN", "program": "The DFT code and BoltzTraP2 26.3.1", "known_error": "In our tests on 28 metals, its plasma frequencies missed the measured ones by 13% in the median and were mostly too high, most of all in the magnets Fe and FeSn, at 1.7 and 2.6 times the measured."}, "notes": ["BoltzTraP2 interpolated the bands from 2101 irreducible k-points. The sums over the Fermi surface are at 300 K, without spin–orbit coupling. The plasma frequency is Drude's, unscreened. All electrons are taken to have one mean free path λ, which isn't calculated. Correlations that make electrons heavier are left out."], "structure": {"cell": {"a": 12.214, "b": 4.59, "c": 8.323, "beta": 119.69}, "sites": [["Ba", "4i", 0.3672, 0, 0.2268], ["Au", "4i", 0.3525, 0, 0.7902], ["In", "2a", 0, 0, 0], ["In", "4i", 0.1403, 0, 0.4329]], "relaxed_in": "r²SCAN", "starting_structure": "a calculated one from the Alexandria database"}, "values": {"plasma_frequency_eV": 3.77, "rms_fermi_velocity_1e5_m_per_s": 5.19, "resistivity_times_mean_free_path_1e-16_ohm_m2": 19.8, "lowest_plasma_frequency_eV": 2.98, "highest_plasma_frequency_eV": 4.24, "resistivity_times_mean_free_path_along_best_axis_1e-16_ohm_m2": 17.1, "resistivity_times_mean_free_path_along_worst_axis_1e-16_ohm_m2": 29.2}, "ground_state": {"method": "r²SCAN", "program": "dft", "energy_above_hull_meV_per_atom": 90, "magnetic_order": "none"}, "notes_on_the_results": {"notes": ["The plasma frequency is 4.24 eV at 17° from the normal to the ab plane, 3.97 along b and 2.98 at 17° from a, with a root mean square of 3.77. On their own k-mesh, these sums have 0.58 states per eV and atom at the Fermi level.", "The resistivity times λ is 29.2 × 10⁻¹⁶ Ω m² at 16° from a and 17.1 across that direction, with a harmonic mean of 19.8."]}, "run_times": {"this_property": ["r²SCAN single point with band energies, 8 runs (7 atoms, 240 k-points): from 11 s (bands at 113 k-points) to 23 s (bands at 1,050 k-points) on 16 vCPUs (AMD EPYC), summing to 2.4 min.", "BoltzTraP2, band interpolation and Boltzmann transport, 4 runs (7 atoms, 5 bands): from 4 s (113 irreducible k-points) to 26 s (2,101 irreducible k-points) on 4 vCPUs (AMD EPYC), summing to 43 s.", "Together these used 42 vCPU-minutes."]}}